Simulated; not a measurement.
{"formula": "NaSbF6", "space_group": "Fm-3m", "property": "Bader charges", "method": {"name": "r²SCAN, with Bader's analysis of the density", "program": "our DFT code", "known_error": "In our tests on over 100 crystals, our DFT code's and VASP's mean charges of an element differed by 0.01 e in the median, and by about 0.3 e at most, in perchlorates, where our DFT code's match a calculation with all the electrons."}, "notes": ["A Bader charge is not an oxidation state: in a salt it's usually smaller, and in an alloy it also counts how the atoms share the space.", "Our own script averages the atoms' charges, and gives any maximum of the density on a bond between two like atoms of a non-metal or metalloid to those atoms.", "The values leave out spin–orbit coupling.", "The remaining notes are on the crystal's structure and ground state.", "A real form can lie above another if it is made at high pressure or temperature. DFT can also misrank two forms, as r²SCAN puts rutile above anatase, and hcp Co above bcc.", "The gap of a halide in r²SCAN is typically 25 to 35% too narrow, by our tests."], "caution": "The crystal's structure or ground state is in some doubt; see the notes after the results.", "structure": {"cell": {"a": 8.315}, "sites": [["Na", "4a", 0, 0, 0], ["Sb", "4b", 0.5, 0.5, 0.5], ["F", "24e", 0.2726, 0, 0]], "relaxed_in": "r²SCAN", "starting_structure": "a calculated one from the Materials Project"}, "values": {"mean_charges_e": {"Na": 0.93, "Sb": 3.43, "F": -0.73}, "mean_basin_volumes_Å3": {"Na": 8.2, "Sb": 8.1, "F": 17.3}}, "ground_state": {"method": "r²SCAN", "program": "our DFT code", "energy_above_hull_meV_per_atom": 7, "magnetic_order": "none"}, "notes_on_the_results": {"notes": ["The basins leave out 16% of the cell, where the density is under 0.001 electrons per bohr³.", "The remaining notes are on the crystal's structure and ground state.", "The crystal lies 7 meV per atom above another structure of this formula, one built by analogy with a form of NaBiF₆, in space group R-3."]}, "run_times": {"this_property": ["Our DFT code, r²SCAN single point with Bader charges (8 atoms, 7×7×7 k-mesh): 6 s on 4 vCPUs (AMD EPYC)."]}}